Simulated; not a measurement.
{"material": "Ag(001) on SrF₂(111) (fluorite structure)", "family": "metal films on oxides and halides", "design": {"metal": "Ag(001)", "substrate": "SrF2(111)"}, "interface": "Ag(001) on SrF₂(111) (fluorite structure)", "metal_structure": "fcc", "model": "A clean film on a clean face, at 0 K. It is strained to a common cell with at least six of its atoms to a layer, and never to a smaller one or a multiple of that, even where the two lattices match, so it usually meets the face at many different sites. The work of adhesion is the work to part them, or twice the metal's surface energy if that is less. The contact angle follows from it by the Young–Dupré equation.", "method": "r²SCAN+rVV10 with PAW at 450 eV, in the DFT code. The learned potential PET-MAD searched for the face's reconstruction and the film's placing, and DFT relaxed the lowest that it found, with the ceramic's lower half held and the film's outer layers rigid. There is no dipole correction. Each material's crystal and surface energy, and an insulator's band edges, were calculated once beforehand, and aren't among this design's timed runs.", "check_against_measurements": {"summary": "The work of adhesion was compared with published wetting, mostly read at second hand (Harding 1970, Ogino 1973, Li 1992, Gladkikh 2015, and others). Nearly all is of liquid drops, whose works were divided by 0.78, the median ratio of the liquids' measured tensions to the calculated surface energies. On 46 pairs, changes were 0.73 J/m² off, against 0.84 for predicting none, but changes of substrate alone were no better than predicting none, and Fe, Co and Ni on silica came out about 1 J/m² too low. So the least change is supported only for a change of metal. A single contact angle, fitted to all pairs, does better, at 0.60. Pairs that reacted in the laboratory were left out, though some are allowed here, such as Ti on MgO. The angle was not scored, and the height and the barrier are unchecked. Three pairs that were found later, on Y₂O₃ and BaTiO₃, were missed by 0.4 to 0.6 J/m², and leave those figures nearly as they are. Only 16 of the listed crystals were compared, so the rest are unchecked, as are films of Sb, Bi and compounds.", "properties": {"work of adhesion": {"bar": "missed, with an error in a change of 0.73 J/m² where at most 0.45 was allowed, and 73% of signs right where 80% were needed", "least_change_taken_as_resolved": "0.8 J/m²"}}, "failed": {"a work of adhesion's change between two substrates": "an error in a change of 0.68 J/m², against a bar of 0.45 and 0.60 for predicting no change"}}, "known_limit": "The work to part is the strained film's, while the metal's surface energy is the unstrained one. The contact angle, the cap on the work of adhesion and any interface energy therefore mix the two, and may be biased where the strain changes the film's area by over 5%, as it does in this cell. The size of that bias wasn't calculated.", "work_of_adhesion_J_per_m2": 0.43, "work_to_part_J_per_m2": 0.43, "work_to_part_before_sides_relax_J_per_m2": 0.44, "work_to_part_by_PET_MAD_J_per_m2": 0.22, "given_back_as_sides_relax_J_per_m2": {"film": 0.0, "ceramic": 0.0}, "contact_angle_degrees": 132, "metal_surface_energy_J_per_m2": 1.29, "ceramic_surface_energy_mean_of_both_faces_J_per_m2": 0.53, "first_layer_above_highest_ceramic_atom_angstrom": 2.61, "first_layer_to_nearest_ceramic_atom": {"Ag–F": {"least_angstrom": 2.56, "mean_angstrom": 3.02, "film_atoms": 15, "film_atoms_near_the_least": 7, "near_means_within_angstrom": 0.35}, "Ag–Sr": {"least_angstrom": 3.51, "mean_angstrom": 3.75, "film_atoms": 15, "film_atoms_near_the_least": 10, "near_means_within_angstrom": 0.35}}, "in_the_top_angstrom_of_a_cell_of_the_bare_face": "1 F and 1 Sr", "area_angstrom2": 115.1, "film_principal_strains": [-0.0202, -0.0572], "angle_as_laid_between_film_shortest_in_plane_bond_and_face_shortest_repeat_degrees": 0.0, "k_mesh": [3, 2, 1], "electron_barrier_with_HSE06_edges_eV": 3.45, "ceramic_HSE06_gap_on_its_mesh_eV": 9.11, "barrier_range_over_the_middle_atoms_eV": 0.05, "barrier_definition": "The bulk's HSE06 conduction edge, lined up on the electrostatic potential at the slab's middle atoms, less the slab's r²SCAN+rVV10 Fermi level. The range is the span of those atoms' line-ups. That span is between single sites of a thin, relaxed slab, and isn't the mean's error. In 173 test designs the innermost atoms alone moved the mean by at most about 0.25 eV.", "bulk_HSE06_and_r2SCAN_edges_seconds_on_16_CPUs": 8, "structure_relaxed_by_PET_MAD": {"cell_angstrom": [[8.151, 0.0, 0.0], [0.0, 14.117, 0.0], [0.0, 0.0, 28.341]], "elements": ["F", "F", "F", "F", "F", "F", "F", "F", "Sr", "Sr", "Sr", "Sr", "Sr", "Sr", "Sr", "Sr", "F", "F", "F", "F", "F", "F", "F", "F", "F", "F", "F", "F", "F", "F", "F", "F", "Sr", "Sr", "Sr", "Sr", "Sr", "Sr", "Sr", "Sr", "F", "F", "F", "F", "F", "F", "F", "F", "F", "F", "F", "F", "F", "F", "F", "F", "Sr", "Sr", "Sr", "Sr", "Sr", "Sr", "Sr", "Sr", "F", "F", "F", "F", "F", "F", "F", "F", "Ag", "Ag", "Ag", "Ag", "Ag", "Ag", "Ag", "Ag", "Ag", "Ag", "Ag", "Ag", "Ag", "Ag", "Ag", "Ag", "Ag", "Ag", "Ag", "Ag", "Ag", "Ag", "Ag", "Ag", "Ag", "Ag", "Ag", "Ag", "Ag", "Ag", "Ag", "Ag", "Ag", "Ag", "Ag", "Ag", "Ag", "Ag", "Ag", "Ag", "Ag", "Ag", "Ag", "Ag", "Ag", "Ag", "Ag", "Ag", "Ag", "Ag", "Ag", "Ag", "Ag", "Ag", "Ag", "Ag", "Ag", "Ag", "Ag", "Ag"], "positions_angstrom": [[4.082, 9.411, 5.5], [6.12, 12.94, 5.5], [4.082, 2.352, 5.5], [6.12, 5.882, 5.5], [0.007, 9.411, 5.5], [2.044, 12.94, 5.5], [0.007, 2.352, 5.5], [2.044, 5.882, 5.5], [2.042, 8.235, 6.324], [4.08, 11.764, 6.324], [2.042, 1.176, 6.324], [4.08, 4.706, 6.324], [6.117, 8.235, 6.324], [0.004, 11.764, 6.324], [6.117, 1.176, 6.324], [0.004, 4.706, 6.324], [0.005, 7.059, 7.172], [2.043, 10.589, 7.172], [0.005, 0.001, 7.172], [2.043, 3.53, 7.172], [4.081, 7.059, 7.172], [6.118, 10.589, 7.172], [4.081, 0.001, 7.172], [6.118, 3.53, 7.172], [2.039, 8.234, 8.812], [4.077, 11.764, 8.812], [2.039, 1.176, 8.812], [4.077, 4.705, 8.812], [6.114, 8.234, 8.812], [0.002, 11.764, 8.812], [6.114, 1.176, 8.812], [0.002, 4.705, 8.812], [0.0, 7.059, 9.662], [2.038, 10.588, 9.662], [0.0, 0.0, 9.662], [2.038, 3.529, 9.662], [4.075, 7.059, 9.662], [6.113, 10.588, 9.662], [4.075, 0.0, 9.662], [6.113, 3.529, 9.662], [4.076, 9.41, 10.544], [6.112, 12.942, 10.55], [4.076, 2.35, 10.55], [6.112, 5.885, 10.539], [0.002, 9.414, 10.544], [2.04, 12.941, 10.552], [0.001, 2.356, 10.541], [2.04, 5.882, 10.542], [0.002, 7.058, 12.181], [2.048, 10.582, 12.198], [0.005, 14.12, 12.195], [2.041, 3.537, 12.192], [4.074, 7.064, 12.193], [6.107, 10.579, 12.191], [4.073, 14.114, 12.212], [6.11, 3.539, 12.185], [4.077, 9.409, 13.011], [6.117, 12.939, 13.022], [4.077, 2.349, 13.018], [6.114, 5.89, 12.997], [8.152, 9.413, 13.008], [2.034, 12.938, 13.028], [8.147, 2.365, 13.005], [2.034, 5.882, 13.003], [2.026, 8.215, 13.885], [4.083, 11.744, 13.902], [2.018, 1.206, 13.894], [4.081, 4.717, 13.869], [6.13, 8.22, 13.894], [-0.004, 11.745, 13.859], [6.135, 1.199, 13.879], [-0.011, 4.73, 13.897], [9.67, 19.049, 16.491], [9.66, 16.219, 16.419], [9.665, 13.412, 16.546], [9.673, 10.608, 16.466], [9.659, 21.894, 16.4], [6.965, 19.056, 16.443], [6.925, 16.228, 16.45], [6.956, 13.427, 16.52], [6.958, 10.623, 16.461], [6.934, 21.904, 16.408], [12.388, 19.08, 16.395], [12.369, 16.257, 16.562], [12.382, 13.45, 16.46], [12.391, 10.635, 16.459], [12.373, 21.916, 16.485], [11.025, 20.486, 18.599], [11.019, 17.672, 18.624], [11.019, 14.839, 18.644], [11.033, 12.008, 18.635], [11.024, 9.191, 18.611], [8.306, 20.489, 18.592], [8.304, 17.646, 18.601], [8.305, 14.847, 18.631], [8.311, 11.996, 18.646], [8.309, 9.171, 18.589], [5.593, 20.484, 18.588], [5.593, 17.683, 18.614], [5.59, 14.839, 18.642], [5.593, 12.015, 18.626], [5.596, 9.195, 18.61], [9.668, 19.073, 20.803], [9.668, 16.25, 20.803], [9.668, 13.426, 20.803], [9.668, 10.603, 20.803], [9.668, 21.896, 20.803], [6.951, 19.073, 20.803], [6.951, 16.25, 20.803], [6.951, 13.426, 20.803], [6.951, 10.603, 20.803], [6.951, 21.896, 20.803], [12.385, 19.073, 20.803], [12.385, 16.25, 20.803], [12.385, 13.426, 20.803], [12.385, 10.603, 20.803], [12.385, 21.896, 20.803], [11.026, 20.485, 22.841], [11.026, 17.661, 22.841], [11.026, 14.838, 22.841], [11.026, 12.014, 22.841], [11.026, 9.191, 22.841], [8.31, 20.485, 22.841], [8.31, 17.661, 22.841], [8.31, 14.838, 22.841], [8.31, 12.014, 22.841], [8.31, 9.191, 22.841], [5.593, 20.485, 22.841], [5.593, 17.661, 22.841], [5.593, 14.838, 22.841], [5.593, 12.014, 22.841], [5.593, 9.191, 22.841]]}, "structure_relaxed_by_DFT": {"cell_angstrom": [[8.151, 0.0, 0.0], [0.0, 14.117, 0.0], [0.0, 0.0, 28.341]], "elements": ["F", "F", "F", "F", "F", "F", "F", "F", "Sr", "Sr", "Sr", "Sr", "Sr", "Sr", "Sr", "Sr", "F", "F", "F", "F", "F", "F", "F", "F", "F", "F", "F", "F", "F", "F", "F", "F", "Sr", "Sr", "Sr", "Sr", "Sr", "Sr", "Sr", "Sr", "F", "F", "F", "F", "F", "F", "F", "F", "F", "F", "F", "F", "F", "F", "F", "F", "Sr", "Sr", "Sr", "Sr", "Sr", "Sr", "Sr", "Sr", "F", "F", "F", "F", "F", "F", "F", "F", "Ag", "Ag", "Ag", "Ag", "Ag", "Ag", "Ag", "Ag", "Ag", "Ag", "Ag", "Ag", "Ag", "Ag", "Ag", "Ag", "Ag", "Ag", "Ag", "Ag", "Ag", "Ag", "Ag", "Ag", "Ag", "Ag", "Ag", "Ag", "Ag", "Ag", "Ag", "Ag", "Ag", "Ag", "Ag", "Ag", "Ag", "Ag", "Ag", "Ag", "Ag", "Ag", "Ag", "Ag", "Ag", "Ag", "Ag", "Ag", "Ag", "Ag", "Ag", "Ag", "Ag", "Ag", "Ag", "Ag", "Ag", "Ag", "Ag", "Ag"], "positions_angstrom": [[4.082, 9.411, 5.5], [6.12, 12.94, 5.5], [4.082, 2.352, 5.5], [6.12, 5.882, 5.5], [0.007, 9.411, 5.5], [2.044, 12.94, 5.5], [0.007, 2.352, 5.5], [2.044, 5.882, 5.5], [2.042, 8.235, 6.324], [4.08, 11.764, 6.324], [2.042, 1.176, 6.324], [4.08, 4.706, 6.324], [6.117, 8.235, 6.324], [0.004, 11.764, 6.324], [6.117, 1.176, 6.324], [0.004, 4.706, 6.324], [0.005, 7.059, 7.172], [2.043, 10.589, 7.172], [0.005, 0.001, 7.172], [2.043, 3.53, 7.172], [4.081, 7.059, 7.172], [6.118, 10.589, 7.172], [4.081, 0.001, 7.172], [6.118, 3.53, 7.172], [2.039, 8.234, 8.812], [4.077, 11.764, 8.812], [2.039, 1.176, 8.812], [4.077, 4.705, 8.812], [6.114, 8.234, 8.812], [0.002, 11.764, 8.812], [6.114, 1.176, 8.812], [0.002, 4.705, 8.812], [0.0, 7.059, 9.662], [2.038, 10.588, 9.662], [0.0, 0.0, 9.662], [2.038, 3.529, 9.662], [4.075, 7.059, 9.662], [6.113, 10.588, 9.662], [4.075, 0.0, 9.662], [6.113, 3.529, 9.662], [4.075, 9.408, 10.515], [6.112, 12.94, 10.517], [4.075, 2.351, 10.516], [6.112, 5.885, 10.512], [0.001, 9.412, 10.513], [2.039, 12.938, 10.518], [0.001, 2.356, 10.511], [2.039, 5.883, 10.513], [0.002, 7.059, 12.15], [2.046, 10.577, 12.159], [0.004, 14.119, 12.152], [2.043, 3.538, 12.155], [4.073, 7.06, 12.16], [6.105, 10.575, 12.155], [4.072, 14.116, 12.164], [6.108, 3.54, 12.151], [4.077, 9.406, 13.004], [6.115, 12.939, 13.004], [4.077, 2.35, 13.002], [6.116, 5.886, 12.992], [8.15, 9.414, 12.997], [2.036, 12.937, 13.007], [8.149, 2.358, 12.992], [2.034, 5.882, 12.995], [2.024, 8.219, 13.819], [4.081, 11.751, 13.81], [2.025, 1.197, 13.809], [4.08, 4.718, 13.811], [6.128, 8.219, 13.82], [-0.005, 11.751, 13.774], [6.126, 1.193, 13.79], [-0.007, 4.716, 13.811], [9.672, 19.045, 16.451], [9.668, 16.218, 16.399], [9.661, 13.408, 16.492], [9.67, 10.597, 16.442], [9.663, 21.885, 16.364], [6.961, 19.052, 16.418], [6.939, 16.226, 16.427], [6.948, 13.417, 16.48], [6.955, 10.607, 16.434], [6.94, 21.893, 16.375], [12.39, 19.088, 16.354], [12.38, 16.263, 16.507], [12.379, 13.454, 16.44], [12.387, 10.64, 16.418], [12.378, 21.922, 16.445], [11.023, 20.486, 18.538], [11.024, 17.671, 18.561], [11.02, 14.84, 18.578], [11.025, 12.01, 18.572], [11.028, 9.191, 18.552], [8.306, 20.486, 18.536], [8.309, 17.644, 18.551], [8.304, 14.838, 18.57], [8.306, 11.995, 18.585], [8.311, 9.167, 18.536], [5.591, 20.484, 18.532], [5.594, 17.68, 18.555], [5.588, 14.84, 18.585], [5.589, 12.013, 18.567], [5.595, 9.195, 18.55], [9.666, 19.071, 20.708], [9.666, 16.248, 20.708], [9.666, 13.424, 20.708], [9.666, 10.601, 20.708], [9.666, 21.895, 20.708], [6.95, 19.071, 20.708], [6.95, 16.248, 20.708], [6.95, 13.424, 20.708], [6.95, 10.601, 20.708], [6.95, 21.895, 20.708], [12.383, 19.071, 20.708], [12.383, 16.248, 20.708], [12.383, 13.424, 20.708], [12.383, 10.601, 20.708], [12.383, 21.895, 20.708], [11.025, 20.483, 22.746], [11.025, 17.66, 22.746], [11.025, 14.836, 22.746], [11.025, 12.013, 22.746], [11.025, 9.189, 22.746], [8.308, 20.483, 22.746], [8.308, 17.66, 22.746], [8.308, 14.836, 22.746], [8.308, 12.013, 22.746], [8.308, 9.189, 22.746], [5.591, 20.483, 22.746], [5.591, 17.66, 22.746], [5.591, 14.836, 22.746], [5.591, 12.013, 22.746], [5.591, 9.189, 22.746]]}, "run_times": ["search of a film's placings with PET-MAD (132 atoms): 61 s on 16 vCPUs (AMD EPYC).", "r²SCAN+rVV10 relaxation of a slab, 5 runs (60 to 132 atoms): 28 to 330 s each on 16 vCPUs (AMD EPYC, Intel Xeon).", "r²SCAN+rVV10 levels of a slab (132 atoms): 163 s on 16 vCPUs (AMD EPYC)."]}